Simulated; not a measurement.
{"formula": "VTc2O8", "space_group": "C2/m", "property": "altermagnetism and spin splitting", "method": {"name": "r²SCAN+rVV10", "program": "dft", "known_error": "Its classing of a given order agreed with a second analysis for all 137 antiferromagnets in our tests, so it is as sure as the calculated order and structure."}, "notes": ["These values belong to the calculated collinear order, which may well not be the real one, and another order would have others.", "The remaining notes are on the crystal's structure and ground state.", "Without a U, the gap in r²SCAN+rVV10 of a compound with moments on an open d shell can be several times too narrow.", "r²SCAN+rVV10 can choose the wrong magnetic order, or give one to a crystal that really has none."], "caution": "The crystal's structure or ground state is in some doubt; see the notes after the results.", "structure": {"cell": {"a": 9.691, "b": 5.607, "c": 5.876, "beta": 90.17}, "sites": [["V", "2a", 0, 0, 0], ["Tc", "4i", 0.3367, 0, 0.2902], ["O", "4i", 0.1735, 0, 0.1649], ["O", "4i", 0.325, 0, 0.5785], ["O", "8j", 0.0758, 0.2466, 0.8006]], "relaxed_in": "r²SCAN+rVV10", "starting_structure": "a calculated one from the Alexandria database"}, "values": {"is_altermagnet": false, "largest_spin_moment_within_a_sphere_μB": 1.44}, "ground_state": {"method": "r²SCAN+rVV10", "program": "dft", "energy_above_hull_meV_per_atom": 76, "magnetic_order": "antiferromagnetic"}, "notes_on_the_results": {"notes": ["In the calculated order, spins are opposed in 2/3 of the V–V pairs at 5.60 Å and in all at 5.88 Å. The real crystal's pattern can be another.", "It isn't an altermagnet, since a translation takes one spin's atoms to the other's, which makes the two spins' bands the same at every k-point. None of the orders that were searched is one.", "The remaining notes are on the crystal's structure and ground state.", "The crystal's relaxation began in space group P-3m1 with 11 atoms in the primitive cell, and didn't keep that symmetry.", "A non-collinear magnetic order, of which none was calculated, is likely to be lower."]}}